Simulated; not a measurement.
{"formula": "MnAl2Ge", "space_group": "Cmcm", "property": "magnetic ground state among collinear orders", "method": {"name": "r²SCAN", "program": "dft", "known_error": "On metals of V to Ni other than oxides and halides in our tests, it told rightly whether a magnet has a net moment or is an antiferromagnet in 82 of 96, made strong magnets' net moments 14% too large on average, and gave moments to 13 of 22 that have no magnetic order. Its competing phases and elements may have used one too. Put on one zero, their energies agreed within 0.13 meV per atom in nine of ten, but about one magnetic run in fifty ended in another state."}, "notes": ["The moments are spins alone, and a site's is that within a sphere whose radius is about 0.4 of its atom's shortest bond.", "r²SCAN can give a metal moments that are too large, or that the real one lacks, and can choose the wrong order."], "caution": "Some of these results are doubtful; see the notes after them.", "values": {"magnetic_order": "antiferromagnetic", "kind_of_order_is_decided_in_this_method": true, "net_moment_μB_per_formula_unit": 0.0, "site_moments_μB": {"Mn": [1.91, -1.91], "Al": [0.04, -0.04]}, "list_of_orders": [{"order": "the ground state's order (spins opposed in none of the Mn–Mn pairs at 3.79 Å, all at 4.33 Å and none at 4.47 Å)", "energy_meV_per_magnetic_atom": -135}, {"order": "spins opposed in none of the Mn–Mn pairs at 3.79 Å, all at 4.33 Å and half at 4.47 Å", "energy_meV_per_magnetic_atom": -105}, {"order": "spins opposed in none of the Mn–Mn pairs at 3.79 Å, all at 4.33 Å and all at 4.47 Å", "energy_meV_per_magnetic_atom": -97}, {"order": "spins opposed in none of the Mn–Mn pairs at 3.79 Å, none at 4.33 Å and all at 4.47 Å", "energy_meV_per_magnetic_atom": -63}, {"order": "parallel spins (1.0 μB on Mn)", "energy_meV_per_magnetic_atom": 0}, {"order": "spins opposed in all of the Mn–Mn pairs at 3.79 Å, half at 4.33 Å and half at 4.47 Å", "energy_meV_per_magnetic_atom": 18.6}]}, "structure": {"cell": {"a": 3.82, "b": 7.846, "c": 7.956}, "sites": [["Mn", "4c", 0, 0.1894, 0.25], ["Al", "8f", 0, 0.1591, 0.5745], ["Ge", "4c", 0, 0.4997, 0.25]], "relaxed_in": "r²SCAN", "starting_structure": "a calculated one from the Alexandria database"}, "ground_state": {"method": "r²SCAN", "program": "dft", "energy_above_hull_meV_per_atom": 103}, "notes_on_the_results": {"notes": ["By their coarse meshes of k-points, the list's energies can be several meV off.", "Spins are parallel out to 3.82 Å, and opposed in all of the Mn–Mn pairs at 4.36 Å and in none at 4.51 Å. The spins form alternating (012) layers, 1.8 Å apart.", "This is the lowest state found from 18 collinear starts. The list's distances and energies, per Mn, are from rougher runs with fewer k-points, on the structure relaxed from parallel spins. With the two compared states relaxed and with the full k-points, this state lies 146 meV per Mn below parallel spins. The list leaves out further states, from −27 up."]}}